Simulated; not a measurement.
{"formula": "Hf2PdCu", "space_group": "P4/mmm", "property": "optical response and colour of a metal", "method": {"name": "r²SCAN", "program": "dft", "known_error": "In our tests on 21 metals, its reflectance near 633 nm missed the measured one by 4 percentage points in the median, but by 19 to 28 in copper, TiN and AuAl₂, and in an earlier test by 38 in VN."}, "notes": ["The spectrum is that of independent particles, without local fields or spin–orbit coupling. The free electrons' damping isn't calculated, but taken as 0.1 eV. The transitions between bands are smeared by 0.1 eV, and their lifetimes, which would smooth peaks and dips, are left out.", "A reflectance is a flat surface's at normal incidence, and the colour is that of its mirror reflection in daylight. They and ε are means over polarisations. The film is free-standing and has that mean ε, and the sunlight is AM1.5G. The sphere is far smaller than the wavelength, and a value for a range is a mean over photon energy.", "r²SCAN puts the filled d bands of Cu too high, so any transitions from them begin too low, in a true metal by some tenths of an eV.", "The lowest plasmon is taken as the first energy at which ε₁ rises through zero with an ε₂ under 2, or under 5 if that zero is sharp. The strongest peak of energy loss can lie far higher. Over 8 eV ε₁ often grazes zero, so the plasmon can be many eV wide, and another zero could have counted. Its energy hasn't been tested against measurement."], "structure": {"cell": {"a": 3.275, "c": 6.478}, "sites": [["Hf", "2g", 0, 0, 0.2576], ["Pd", "1c", 0.5, 0.5, 0], ["Cu", "1d", 0.5, 0.5, 0.5]], "relaxed_in": "r²SCAN", "starting_structure": "a calculated one from the Alexandria database"}, "values": {"unscreened_plasma_energy_of_free_electrons_eV": 4.53, "least_unscreened_plasma_energy_over_polarisations_eV": 4.44, "polarisation_of_plasmon_and_onset": "none, as they are those of the mean ε", "lowest_plasmon_eV": 13.5, "interband_onset_eV": null, "reflectance_percent": {"450 nm": 45, "550 nm": 51, "633 nm": 61, "650 nm": 62}, "permittivity_at_633_nm": {"ε1": -7.3, "ε2": 12}, "interband_ε2": {"0.5 eV": 78, "0.75 eV": 75, "1 eV": 43, "1.25 eV": 25, "1.5 eV": 20, "2 eV": 11, "3 eV": 5.9, "5 eV": 10}, "plasmonic_quality_−ε1/ε2_at_633_nm": 0.6, "colour_CIELAB": {"L*": 78, "a*": 3, "b*": 9, "C*": 10}, "sunlight_absorbed_by_an_opaque_piece_percent": 37, "daylight_through_a_10_nm_film_percent": 38, "width_of_hyperbolic_range_eV": 0.0, "absorption_of_a_small_sphere_in_water_um2_per_um3": {"400 to 700 nm": 27, "700 to 1350 nm": 4.8}, "mean_interband_ε2_from_800_to_2500_nm": 47}, "ground_state": {"method": "r²SCAN", "program": "dft", "energy_above_hull_meV_per_atom": 86, "magnetic_order": "none"}, "notes_on_the_results": {"notes": ["The free electrons' plasma energy is 4.53 eV (4.6 across c and 4.4 along c). The mean ε₁ first rises through zero at 2.98 eV, but with an ε₂ of 6.0 that is too damped to count as a plasmon. The lowest zero that is sharp, or has little loss, is the plasmon at 13.50 eV.", "Up to 8 eV, the mean ε₂ of the transitions between bands has a local peak of 12 at 4.6 eV. It is already over 1 at 0.3 eV, the lowest energy that is looked at, so no onset is given. A clear window, in which it stays under 1 just above the plasmon, is looked for only where the plasmon lies under 5 eV.", "At 633 nm, depending on the polarisation, it reflects 62% across c and 59% along c, a contrast of 3 points.", "Between 0.5 and 5 eV, a small sphere of it in water absorbs with its most prominent peak at 2.85 eV, where its cross-section for each volume is 41 μm² per μm³ and ε is −1.1 + 6.3i for the polarisation that absorbs most. The sphere's plasmon needs ε₁ near −3.5 and a small ε₂.", "From 5.80 eV to 5.87 eV, ε₁ is negative for one polarisation and positive for another, and that is the widest of several such stretches. But to count as hyperbolic it has to be larger in size than ε₂ in both, and no such range is 0.05 eV wide. Within that stretch it comes nearest at 5.83 eV, where ε is −0.37 + 11i across c and 0.40 + 11i along c."]}, "run_times": {"this_property": ["r²SCAN single point with independent-particle optics (4 atoms, 968 k-points, 484-point k-mesh for the optics, 83 bands, k·p interpolation between the k-points): 45 s on 4 vCPUs (Intel Xeon)."]}}